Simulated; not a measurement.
{"formula": "ZnBe2Se3", "space_group": "Cc", "property": "point defect", "of": {"defect": "V on Zn's site"}, "method": {"name": "HSE06 supercell at one k-point, with the atoms held where r²SCAN left them after a search in PBEsol, and corrected for its size", "program": "VASP 6.6.1, with our DFT code for the band gap and the permittivities, and pydefect 0.10.1 for the correction", "known_error": "Twelve levels of V to Ni in five semiconductors, none an oxide or halide, lay 0.2 eV too near the valence band on average and up to 0.75."}, "notes": ["Charges from +3 to −3 were calculated, in a supercell of 48 atoms whose images lie 9.9 Å apart. There, at one mean-value k-point, away from Γ, VASP relaxed 42 defect structures with PBEsol, and then, with r²SCAN, the best at each charge that the defect held. A relaxation stops, often at its first step in the second functional, once it is predicted to gain under 4 meV more in the first or 8 meV in the second, and that gain is counted. One that runs out of steps may have up to 50 meV left. The size correction (after Kumagai and Oba) uses a static permittivity of 8.2 to 8.3 by axis.", "VASP then ran HSE06 on four of the defect's structures and on the perfect cell, with the atoms held. Those are the states that were stable in r²SCAN or might become so, with any other spin that lay lowest in PBEsol but that neither of the two could hold, and the hybrid hasn't tested any other charge. The valence-band top is the perfect cell's highest level, moved by r²SCAN's step from its k-point to the true top, and the gap of 3.5 eV is HSE06's by our DFT code.", "Where V has a partly filled d or f shell, its levels are less sure, since its structures and spins come from semilocal functionals, and a hybrid too can misplace such a shell.", "Only the nearest neighbours are listed, so longer bonds may be left out.", "The remaining notes are on the crystal's structure and ground state.", "The gap in r²SCAN is typically 20 to 30% too narrow, by our tests."], "caution": "Some of these results are doubtful; see the notes after them.", "structure": {"cell": {"a": 6.517, "b": 11.322, "c": 6.505, "beta": 109.1}, "sites": [["Zn", "4a", 0, 0.0863, 0], ["Be", "4a", -0.0002, 0.4167, 0.0014], ["Be", "4a", 0.002, 0.2543, 0.502], ["Se", "4a", 0.1047, 0.4183, 0.3682], ["Se", "4a", 0.1349, 0.2621, 0.8701], ["Se", "4a", 0.1394, 0.0951, 0.3934]], "relaxed_in": "r²SCAN", "starting_structure": "a calculated one from the Alexandria database"}, "values": {"host_band_gap_eV": 3.53, "stable_charges": [1, 0, -1], "transition_levels": [{"charges": "+1/0", "above_valence_band_eV": 1.16, "below_conduction_band_eV": 2.37}, {"charges": "0/-1", "above_valence_band_eV": 3.2, "below_conduction_band_eV": 0.34}]}, "ground_state": {"method": "r²SCAN", "program": "our DFT code", "energy_above_hull_meV_per_atom": 14, "magnetic_order": "none"}, "notes_on_the_results": {"notes": ["As the Fermi level rises through the gap, the defect's charge goes from +1 to 0, then −1. (+1/0) lies 1.16 eV above the valence-band top and 2.37 eV below the conduction-band bottom. (0/−1) lies 3.20 eV above the valence-band top and 0.34 eV below the conduction-band bottom.", "Counting from the valence-band top, the study from r²SCAN's energies, in the same gap, has (+1/0) at 1.40 eV; (0/−1) at 3.14 eV.", "At a charge of +1, with two unpaired electrons and 90% of the atoms' spin on one V, it has 4 Se at 2.41 to 2.45 Å, where Zn had 4 Se at 2.43 Å. At a charge of 0, with three unpaired electrons and 95% of the atoms' spin on one V, it has 4 Se at 2.48 to 2.52 Å, where Zn had 4 Se at 2.43 Å. At a charge of −1, with four unpaired electrons and 93% of the atoms' spin on one V, it has 4 Se at 2.52 to 2.55 Å, where Zn had 4 Se at 2.43 Å.", "HSE06 often makes so wide a gap too narrow, by a few tenths of an eV or, in the widest, by over 2 eV, so levels may lie further from one edge or both than is given, and one just inside the true gap may be missed."]}, "run_times": {"this_property": ["Our DFT code, r²SCAN single point (12 atoms, 36 k-points): 9 s on 4 vCPUs (Intel Xeon 6975P-C).", "Our DFT code, HSE06 single point with band energies (12 atoms, 3×3×3 k-mesh, bands at 3 k-points): 64 s on 16 vCPUs (Intel Xeon Platinum 8488C).", "Our DFT code, r²SCAN single point with band energies (12 atoms, 100 k-points, bands at 4 k-points): 15 s on 4 vCPUs (AMD EPYC 9R14).", "Our DFT code, r²SCAN DFPT Γ-point phonons, permittivity and Born charges with their ground state (12 atoms, 36 k-points, further k-points of its own for the field's response): 31 s on 16 vCPUs (AMD EPYC).", "pydefect, finite-size charge corrections, 47 runs: 1 to 3 s each on 4 vCPUs, summing to 95 s.", "Its runs, timed or not, include those on the perfect crystal, and the semilocal search for the defect's structures."]}}